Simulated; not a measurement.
{"formula": "LaZnGa", "space_group": "P6_3/mmc", "property": "orbital make-up of the electronic states", "method": {"name": "r²SCAN, with Löwdin's projections of the states", "program": "our DFT code", "known_error": "In our tests on 61 crystals, our DFT code and VASP agreed within 0.05 eV on a centre and 1 point on a share nine times in ten, but another choice of orbitals often changes a share by 10 to 60% of itself, and typically moves a centre by 0.1 eV, or by 0.3 for an early metal's d and 0.7 for a metal's p."}, "notes": ["Our DFT code projects the states on free atoms' orbitals, made orthogonal by Löwdin's method, and our own script averages over energy, so counts and shares are approximate.", "A shell's centre is the mean energy of the middle 80% of its filled states, over all its element's atoms, and its marks are the means around their 10% and 90% points. Its count includes its share of the bonds, so a formally empty shell has one too.", "In our tests against measurement (in arXiv:1505.05245 and arXiv:2007.11150), r²SCAN put the d states of Zn and Cd 1.6 to 3.2 eV too high.", "Energies are from the Fermi level, and states are counted down to −12 eV, or −17 for La 5d, Zn 3d, Ga 4s and Ga 4p. A shell may have gaps between its marks, so its centre is a mean and needn't be a level. Weight in a distant band can pull a mark far out, and the centre too.", "Densities of states are of both spins, and are converged to about 5%, except beside narrow peaks and in dips. Those at the Fermi level are averaged over about 0.1 eV, so beside a steep edge they take in its tail.", "The rest of the states lies in shells that aren't named, such as most elements' outer s, or in no orbital, as between the atoms. Most metals' empty p shells aren't projected on, so their neighbours' counts and shares take in part of that weight.", "The d shell of La is wide enough to take in part of the neighbours' states, so its weight in the filled states and at the Fermi level can be too high.", "The f shell of La is empty in the free atom, so its count is mixed in from other states, and its weight in the filled states and at the Fermi level depends much on the projection.", "The remaining notes are on the crystal's structure and ground state.", "A real form can lie above another if it is made at high pressure or temperature. DFT can also misrank two forms, as r²SCAN puts rutile above anatase, and hcp Co above bcc."], "caution": "The crystal's structure or ground state is in some doubt; see the notes after the results.", "structure": {"cell": {"a": 4.492, "c": 8.051}, "sites": [["La", "2a", 0, 0, 0], ["Zn", "2c", "1/3", "2/3", 0.25], ["Ga", "2d", "1/3", "2/3", 0.75]], "relaxed_in": "r²SCAN", "starting_structure": "a calculated one from the Materials Project"}, "values": {"filled_shells": {"La 5d": {"electrons_per_atom": 2.2, "centre_eV": -1.99, "lower_mark_eV": -6.2, "upper_mark_eV": -0.3}, "La 4f": {"electrons_per_atom": 0.1, "centre_eV": -1.33, "lower_mark_eV": -4.7, "upper_mark_eV": -0.3}, "Zn 3d": {"electrons_per_atom": 9.9, "centre_eV": -7.38, "lower_mark_eV": -7.6, "upper_mark_eV": -7.2}, "Ga 4s": {"electrons_per_atom": 1.3, "centre_eV": -6.14, "lower_mark_eV": -7.8, "upper_mark_eV": -3.0}, "Ga 4p": {"electrons_per_atom": 2.8, "centre_eV": -1.6, "lower_mark_eV": -4.7, "upper_mark_eV": -0.3}}, "states_at_the_fermi_level_per_eV_per_atom": 0.39, "mean_states_per_eV_per_atom_in_ranges_from_the_fermi_level": {"−1.5 to 0 eV": 0.71, "−0.3 to 0 eV": 0.56, "0 to 0.3 eV": 0.7, "0 to 1.5 eV": 0.49}, "shares_at_the_fermi_level_percent": {"La 5d": 65, "Ga 4p": 22, "La 4f": 4, "Zn 3d": 1, "the rest": 8}, "states_at_the_fermi_level_per_eV_per_atom_of_its_element": {"La 5d": 0.75, "La 4f": 0.044, "Zn 3d": 0.012, "Ga 4s": 0.005, "Ga 4p": 0.25}}, "ground_state": {"method": "r²SCAN", "program": "our DFT code", "energy_above_hull_meV_per_atom": 24, "magnetic_order": "none"}, "notes_on_the_results": {"notes": ["Within 1.5 eV of the Fermi level the density of states, per eV and atom and averaged over about 0.1 eV, is highest (1.20) at −0.35 eV. It stays above half of that from −0.88 to −0.18 eV. Within 1.5 eV of the Fermi level it is lowest (0.18) at +1.30 eV.", "The remaining notes are on the crystal's structure and ground state.", "The crystal lies 24 meV per atom above another structure of this formula, one built by analogy with a form of ErZnGa, in space group P6_3mc."]}, "run_times": {"this_property": ["Our DFT code, r²SCAN single point with density of states (6 atoms, 405 k-points, 2,312-point k-mesh for the density of states): 23 s on 4 vCPUs (AMD EPYC)."]}}